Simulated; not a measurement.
{"formula": "Sr2GeO4", "space_group": "P2_1/c", "property": "band gap under pressure", "method": {"name": "r²SCAN, from cells of slightly less and more volume with the shape and atoms relaxed, at 0 K", "program": "dft", "known_error": "In our tests of r²SCAN on nine mostly stiff crystals without moments, the gap's dE/d ln V was on average 1.0 eV from the measured one and its dE/dP 7 meV per GPa, though a soft crystal's error per GPa can be many times that."}, "notes": ["The remaining notes are on the crystal's structure and ground state.", "The gap in r²SCAN is typically 20 to 30% too narrow, by our tests."], "values": {"gap_slope_with_pressure_meV_per_GPa": 74.2, "gap_slope_with_log_volume_eV": -6.48, "least_direct_gap_slope_with_log_volume_eV": -6.47, "hydrostatic_bulk_modulus_GPa": 87.3}, "structure": {"cell": {"a": 5.844, "b": 7.218, "c": 11.096, "beta": 116.92}, "sites": [["Sr", "4e", 0.0193, 0.0028, 0.3002], ["Sr", "4e", 0.2994, 0.6535, 0.571], ["Ge", "4e", 0.347, 0.217, 0.5821], ["O", "4e", 0.1437, 0.1693, 0.138], ["O", "4e", 0.2653, 0.1709, 0.9253], ["O", "4e", 0.2753, 0.5176, 0.061], ["O", "4e", 0.3269, 0.7472, 0.3081]], "relaxed_in": "r²SCAN", "starting_structure": "a calculated one from the Materials Project"}, "ground_state": {"method": "r²SCAN", "program": "dft", "energy_above_hull_meV_per_atom": 0, "band_gap_eV": 4.5, "magnetic_order": "none"}, "notes_on_the_results": {"notes": ["With 2% less and more volume (steps of 0.02 in ln V), and the shape and atoms relaxed, the pressure changes by +1.82 and −1.67 GPa, which is a bulk modulus of 87.3 GPa. Each 1% of volume changes a by 0.38%, b by 0.27% and c by 0.36%, and the angles too.", "The r²SCAN gap changes by +132 meV when squeezed and by −127 meV when stretched, so dE/d ln V is −6.48 eV and dE/dP is 74.2 meV per GPa.", "The gap stays direct, so the least direct gap has nearly the same slope."]}, "run_times": {"this_property": ["r²SCAN relaxation in a fixed cell, 9 runs (28 atoms, 90 k-points): from 24 s (1 step) to 2.4 min (6 steps) on 16 vCPUs (AMD EPYC), summing to 11 min.", "r²SCAN single point with band energies, 3 runs (28 atoms, 24 k-points): from 16 s (bands at 34 k-points) to 20 s (bands at 28 k-points) on 16 vCPUs (AMD EPYC), summing to 56 s.", "Together these used 3.2 vCPU-hours."]}}